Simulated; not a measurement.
{"formula": "Ac3Ga5SnO14", "space_group": "P321", "property": "relaxed structure and formation energy", "method": {"name": "r²SCAN", "program": "dft", "known_error": "On oxides and halides in our tests, it missed measured formation enthalpies by 0.07 eV per atom and volumes by 1% on average."}, "notes": ["A learned potential took the relaxation's first steps, and DFT finished it. No distortion of lower symmetry was looked for, except any that an order of spins or orbitals brings, so the crystal may be unstable against one.", "The values with spin–orbit coupling rest on a further run, with no atom moved. All the others leave it out.", "The hull is built from a list of measured and predicted phases of these elements, in the same method. Most of those were relaxed by a learned potential and then loosely by DFT, which in a few left the potential's cell as it was.", "A label such as Ga1 counts that element's sites, in the structure's order.", "Our list of phases has no other structure of this formula, so none was compared.", "Actinium has no stable isotope, so this crystal is radioactive.", "The gap in r²SCAN is typically 20 to 30% too narrow, by our tests."], "structure": {"cell": {"a": 8.441, "c": 5.209}, "sites": [["Ga", "2d", "1/3", "2/3", 0.0259], ["Ga", "3e", 0.244, 0, 0], ["Ac", "3f", 0.5716, 0, 0.5], ["Sn", "1b", 0, 0, 0.5], ["O", "2d", "1/3", "2/3", 0.6791], ["O", "6g", 0.0892, 0.8646, 0.7381], ["O", "6g", 0.1542, 0.4571, 0.1842]], "relaxed_in": "r²SCAN", "before_relaxation": {"source": "a guess, made by putting other elements into another crystal's structure, and relaxing or resizing it with learned potentials", "space_group": "P321", "cell": {"a": 8.402, "c": 5.206}, "sites": [["Ga", "2d", "1/3", "2/3", 0.0255], ["Ga", "3e", 0.2434, 0, 0], ["Ac", "3f", 0.5722, 0, 0.5], ["Sn", "1b", 0, 0, 0.5], ["O", "2d", "1/3", "2/3", 0.6781], ["O", "6g", 0.0887, 0.8624, 0.7379], ["O", "6g", 0.1553, 0.456, 0.1869]]}}, "values": {"formation_energy_eV_per_atom": -2.663, "energy_above_hull_meV_per_atom": 0, "cohesive_energy_eV_per_atom": 5.61, "band_gap_eV": 3.82, "gap_is_direct": false, "least_direct_gap_eV": 3.94, "density_g_per_cm3": 7.09, "volume_Å3_per_atom": 13.97, "magnetic_order": "none", "formation_energy_with_spin_orbit_eV_per_atom": -2.66, "band_gap_with_spin_orbit_eV": 3.78, "least_direct_gap_with_spin_orbit_eV": 3.89, "dimensions_of_bonding": 3, "is_polar": false, "nearest_neighbours_Å": {"Ga–O": 1.81, "Sn–O": 2.07, "Ac–O": 2.52}, "neighbours": {"Ga1 and Ga2": "4 O at 1.81 to 1.87 Å [GaO₄ tetrahedron, angles 101 to 133°]", "Ac": "8 O at 2.52 to 2.95 Å", "Sn": "6 O at 2.07 Å [SnO₆ octahedron, angles 85 to 100°]", "O1": "1 Ga at 1.81 Å and 3 Ac at 2.68 Å", "O2": "1 Ga at 1.84 Å, 1 Sn at 2.07 Å (Ga–O–Sn 116°) and 1 Ac at 2.52 Å", "O3": "2 Ga at 1.85 and 1.87 Å (122° apart) and 2 Ac at 2.57 and 2.95 Å"}, "shortest_distances_of_other_pairs_Å": {"Ga–Ga": 3.26, "Ga–Sn": 3.32, "Ga–Ac": 3.52, "Ac–Sn": 3.62}, "lowest_mixture_of_other_formulas": [{"formula": "AcGaO3", "space_group": "Pm-3m", "share_of_atoms": 0.652, "formation_energy_eV_per_atom": -2.963, "structure_is_from": "the Materials Project"}, {"formula": "Ga2O3", "space_group": "C2/m", "share_of_atoms": 0.217, "formation_energy_eV_per_atom": -2.087, "structure_is_from": "the Materials Project"}, {"formula": "SnO2", "space_group": "P4_2/mnm", "share_of_atoms": 0.13, "formation_energy_eV_per_atom": -1.869, "structure_is_from": "the Materials Project"}], "energy_above_that_mixture_meV_per_atom": -33}, "notes_on_the_results": {"notes": ["Through its 4 O, Ga1 shares edges with 3 Ac, and corners with 3 Ga (Ga–O–Ga 122°) and 3 Ac. Through its 4 O, Ga2 shares corners with 2 Ga (Ga–O–Ga 122°), 6 Ac and 2 Sn. Through its 8 O, Ac shares edges with 2 Ga, 4 Ac and 1 Sn, and corners with 8 Ga. Through its 6 O, Sn shares edges with 3 Ac, and corners with 6 Ga.", "The formation energy is relative to α-Ga, fcc Ac, grey Sn and O₂ molecules.", "The relaxed crystal is itself among the listed phases, one built by analogy with a form of La₃Ga₅SnO₁₄.", "No moments survive from a start with parallel spins.", "The band gap is indirect, from a point near k = (0, 0, 0.42) to Γ. The least direct gap lies at Γ. Here k is in the reciprocal axes of the conventional cell."]}, "run_times": {"relaxation_and_ground_state": ["The learned potential PET-MAD, first guess at the structure, which DFT may not use (23 atoms): 8 s on 4 vCPUs (AMD EPYC).", "r²SCAN single point, 2 runs (23 atoms, 36 k-points): 45 s and 2.4 min (spin-polarised) on 4 vCPUs (Intel Xeon).", "r²SCAN single point (23 atoms, 175 k-points): 11 s on 16 vCPUs (AMD EPYC).", "r²SCAN relaxation (23 atoms, 36 k-points, 8 steps): 40 s on 16 vCPUs (AMD EPYC).", "r²SCAN single point with band energies (23 atoms, 36 k-points, bands at 58 k-points): 34 s on 16 vCPUs (Intel Xeon).", "r²SCAN single point with band energies (23 atoms, 36 k-points, bands at 13 k-points): 86 s on 4 vCPUs (Intel Xeon).", "r²SCAN+SOC single point with band energies (23 atoms, 36 k-points, bands at 10 k-points): 62 s on 16 vCPUs (AMD EPYC).", "Together these used 58 vCPU-minutes."]}}